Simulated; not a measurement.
{"formula": "V6ZnAl5", "space_group": "Immm", "property": "surface energy and work function", "of": {"face": "(0 0 1)", "termination": "V2Al, with Al at 0.12 Å beneath it as cut"}, "method": {"name": "r²SCAN on a slab", "program": "dft", "known_error": "In our r²SCAN tests on four faces of Fe and Ni, work functions were 0.25 to 1.0 eV too low, and Fe's mean surface energy matched measurement; other magnets' are untested."}, "notes": ["The slab was started in the crystal's magnetic order, and no other was tried at the face.", "The surface stress is rough: in our test on one face of a metal, it went from 0.8 to 1.9 N/m with the mesh and the thickness.", "The moments are sizes, for each element's outermost atoms, however deep those lie. Each is within a sphere whose radius is about 0.4 of its atom's shortest bond, so a change in that bond at the face changes the value by that alone.", "The cut breaks 24.2 V–Al (2.66 to 2.70 Å), 12.1 Al–Al (2.73 Å) and 12.1 V–V (2.68 Å) bonds per nm², for the two new faces together.", "The slab is bare and stoichiometric. A learned potential (PET-OMat) chose its cut and starting positions, from which r²SCAN relaxed it. A reconstruction may have been missed, and no other thickness was tried.", "The remaining notes are on the crystal's structure and ground state.", "r²SCAN can give a metal moments that are too large, or that the real one lacks, and can choose the wrong order.", "r²SCAN's large moments on V made several metals' volumes over 5% too large in our tests."], "structure": {"cell": {"a": 4.102, "b": 8.071, "c": 10.557}, "sites": [["V", "4g", 0, 0.2595, 0], ["V", "8l", 0, 0.2458, 0.332], ["Zn", "2b", 0, 0.5, 0.5], ["Al", "2c", 0.5, 0.5, 0], ["Al", "4i", 0, 0, 0.1581], ["Al", "4j", 0.5, 0, 0.3287]], "relaxed_in": "r²SCAN", "starting_structure": "a calculated one from the Alexandria database", "slab": {"atoms": 24, "thickness_A": 10.6, "surface_cell": {"a": 4.1, "b": 8.07, "gamma": 90.0}}}, "values": {"surface_energy_J_per_m2": 1.89, "work_function_eV": 4.09, "tensile_surface_stress_averaged_over_directions_N_per_m": 2.4, "outer_atoms_move_out_from_slab_middle_A": {"V": -0.08, "Al": 0.08}, "moment_within_spheres_of_topmost_atoms_μB": {"V": 2.33}, "their_moment_within_spheres_in_the_crystal_μB": {"V": 1.75}}, "ground_state": {"method": "r²SCAN", "program": "dft", "energy_above_hull_meV_per_atom": 10, "magnetic_order": "antiferromagnetic"}, "run_times": {"this_property": ["The learned potential PET-OMat, first guess at the structure, which DFT may not use (12 atoms): 8 s on 4 vCPUs (AMD EPYC).", "The learned potential PET-OMat, screening and relaxations of candidate slabs, 3 runs (at most 96 atoms): from 21 s (1 face) to 3.7 min (14 faces) on 16 vCPUs (AMD EPYC), summing to 4.8 min.", "r²SCAN relaxation in a fixed cell, 4 runs (spin-polarised, cell with vacuum): from 30 s (24 atoms, 45 k-points, 5 steps) to 12 min (60 atoms, 24 k-points, 5 steps) on 16 vCPUs, summing to 28 min.", "r²SCAN single point, 8 runs (spin-polarised): from 32 s (24 atoms, 98 k-points, cell with vacuum) to 10 min (48 atoms, 56 k-points, cell with vacuum) on 16 vCPUs, summing to 38 min.", "Together these used 19 vCPU-hours.", "These runs were for 4 cuts of its faces together."]}}